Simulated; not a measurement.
{"formula": "MgHgS2", "space_group": "R3m", "property": "dielectric response", "method": {"name": "r²SCAN perturbation theory, at 0 K", "program": "dft", "known_error": "In our tests against measurements, in r²SCAN, electronic permittivities of main-group and closed-shell compounds were typically 4% too high (65 crystals), and static ones under 20 were 4% off (85, mostly measured at room temperature)."}, "notes": ["In our tests on crystals that have gaps under 1.5 eV and no Pb or Bi, the electronic permittivity was up to 40% off.", "The indices and the reflectance, at normal incidence, hold well below the gap and above the vibrations, and the polarisability is by Clausius and Mossotti's relation. A single permittivity is a mean over directions, and the single index and the reflectance follow from the mean electronic permittivity. The principal indices are listed lowest first, and the birefringence is their spread.", "Tensors have x along a and y in the plane of a and b, and a Born tensor is that of the atom at its site's listed position, with a row for each direction of the field. An element's sites are numbered in the structure's order.", "The listed frequencies are harmonic, at Γ and transverse, with each degenerate set given once. Stability away from Γ wasn't calculated.", "The static permittivity is for a cell that keeps its shape, so it leaves out any part from a piezoelectric strain.", "The values leave out spin–orbit coupling."], "caution": "Some of these results are doubtful; see the notes after them.", "values": {"static_permittivity": 11.8, "electronic_permittivity": 5.82, "ionic_permittivity": 5.94, "refractive_index": 2.41, "principal_refractive_indices": [2.34, 2.448, 2.448], "birefringence": 0.108, "reflectance_below_the_gap": 0.171, "electronic_polarisability_Å3_per_formula_unit": 14.3, "static_permittivity_tensor": [[12.7, 0, 0], [0, 12.7, 0], [0, 0, 9.79]], "electronic_permittivity_tensor": [[5.99, 0, 0], [0, 5.99, 0], [0, 0, 5.48]], "born_charges_e": [{"site": "Mg", "mean": 1.99, "tensor": [[1.85, 0, 0], [0, 1.85, 0], [0, 0, 2.26]]}, {"site": "Hg", "mean": 2.53, "tensor": [[2.7, 0, 0], [0, 2.7, 0], [0, 0, 2.18]]}, {"site": "S1", "mean": -2.03, "tensor": [[-1.93, 0, 0], [0, -1.93, 0], [0, 0, -2.23]]}, {"site": "S2", "mean": -2.49, "tensor": [[-2.63, 0, 0], [0, -2.63, 0], [0, 0, -2.21]]}], "infrared_active_frequencies_cm-1": [44, 149, 201, 269, 327, 331], "permittivity_that_each_adds": [1.57, 0.56, 2.17, 0.46, 0.76, 0.41], "other_optical_frequencies_cm-1": [], "highest_polar_longitudinal_frequency_cm-1": 381}, "structure": {"cell": {"a": 4.107, "c": 19.958}, "sites": [["Mg", "3a", 0, 0, 0], ["Hg", "3a", 0, 0, 0.4967], ["S", "3a", 0, 0, 0.3685], ["S", "3a", 0, 0, 0.8772]], "relaxed_in": "r²SCAN", "starting_structure": "a calculated one from the Alexandria database"}, "ground_state": {"method": "r²SCAN", "program": "dft", "energy_above_hull_meV_per_atom": 40, "magnetic_order": "none"}, "notes_on_the_results": {"notes": ["The k-mesh may be coarse for the vibrations. It wasn't refined further, since a small error in their forces would change the static permittivity by under 4%.", "The least direct gap is only 1.13 eV in r²SCAN, whose gaps are usually too narrow, so the electronic permittivity and the figures that follow from it may be too large. In our tests r²SCAN's ε∞ was 7% above measurement in GaAs, but 29% in Cu₂O, whose band edge has d states.", "Of the 5.94 that the ions add to the mean permittivity, 2.17 comes from the vibration at 201 cm⁻¹ (kinetic energy 90% S), 1.57 from that at 44 cm⁻¹ (44% S, 34% Mg and 22% Hg) and 0.76 from that at 327 cm⁻¹ (56% Mg and 44% S). The polar vibrations' mean frequency, weighted by what each adds and taken over inverse squares, is 82 cm⁻¹.", "The lowest optical vibration's kinetic energy is 44% S, 34% Mg and 22% Hg, and the highest one's 52% Mg and 48% S.", "The remaining notes are on the crystal's structure and ground state.", "Another structure of this formula, one from Alexandria in space group Pna2_1, lies 5 meV per atom below the crystal.", "Without spin–orbit coupling, a narrow gap in r²SCAN of a compound of Sb, Te, Hg or Tl can be too wide as well as too narrow."]}, "run_times": {"this_property": ["r²SCAN DFPT Γ-point phonons, permittivity and Born charges with their ground state (4 atoms, 256 k-points, 864-point k-mesh for the density and further k-points of its own for the field's response): 31 s on 16 vCPUs (AMD EPYC)."]}}